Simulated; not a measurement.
{"formula": "Li2UZr2S6", "space_group": "C2/m", "property": "electric field gradients and quadrupole couplings", "method": {"name": "r²SCAN", "program": "dft", "known_error": "In our tests on 74 crystals, none a known magnet or with a U, 83 quadrupole couplings lay typically 10% from the measured ones, but small ones can be far off, and in four salts with nearly degenerate d orbitals Fe's Mössbauer splittings were mostly 1.6 to 3 times too large."}, "notes": ["The gradients are for atoms at rest. Vzz is the tensor's principal value of largest size. A coupling is the size of eQVzz/h, for the isotope's tabulated quadrupole moment Q (Stone, IAEA, INDC(NDS)-0833, 2021). A site's number counts its element's sites in the structure's order.", "Spin–orbit coupling is left out, which can move the gradients at and beside U. In our tests it moved some heavy elements' by next to nothing, and Bi's in Bi₂Se₃ by over half.", "The gradients are those of the magnetic state, whose order, uneven filling of the orbitals or slight distortion can give a site a gradient or an asymmetry that the structure's symmetry forbids. Where it makes a site's atoms differ, the largest is given. An NQR line leaves out the hyperfine field of that order, which would split it.", "The remaining notes are on the crystal's structure and ground state.", "A partly filled 5f shell has several states in r²SCAN, and a calculation can end in one that is up to 0.1 eV per atom above the lowest, with another gap and another ranking of the magnetic orders. In our tests, r²SCAN's volumes for metals with moments on uranium ran from 4% too small to 7% too large.", "DFT can miss strong correlation in the 5f bands of uranium, so the real states at the Fermi level may be quite different.", "r²SCAN can give a metal moments that are too large, or that the real one lacks, and can choose the wrong order."], "caution": "Some of these results are doubtful; see the notes after them.", "values": {"sites": {"Li": {"Vzz_1e21_V_per_m2": 0.03}, "U": {"Vzz_1e21_V_per_m2": null}, "Zr": {"Vzz_1e21_V_per_m2": -1.28, "asymmetry": 0.96, "isotope": "91Zr", "quadrupole_coupling_size_MHz": 5.45, "highest_NQR_line_MHz": 1.45}, "S1": {"Vzz_1e21_V_per_m2": -2.47, "asymmetry": 0.01, "isotope": "33S", "quadrupole_coupling_size_MHz": 4.15, "highest_NQR_line_MHz": 2.07}, "S2": {"Vzz_1e21_V_per_m2": 1.45, "asymmetry": 0.71, "isotope": "33S", "quadrupole_coupling_size_MHz": 2.43, "highest_NQR_line_MHz": 1.32}}}, "structure": {"cell": {"a": 6.474, "b": 11.319, "c": 6.586, "beta": 109.36}, "sites": [["Li", "4g", 0, 0.1691, 0], ["U", "2c", 0, 0, 0.5], ["Zr", "4h", 0, 0.3353, 0.5], ["S", "4i", 0.265, 0, 0.2519], ["S", "8j", 0.246, 0.323, 0.2556]], "relaxed_in": "r²SCAN", "starting_structure": "a calculated one from the Alexandria database"}, "ground_state": {"method": "r²SCAN", "program": "dft", "energy_above_hull_meV_per_atom": 50, "magnetic_order": "antiferromagnetic"}, "notes_on_the_results": {"notes": ["In 10²¹ V/m², Vzz comes out as +11.1 (asymmetry 0.42) at U. That isn't given as a value, since the f shell may be partly filled, and this calculation can't be relied on for which of its orbitals are filled.", "At Zr, S1 and S2, a coarser mesh of k-points may change the gradient by up to a quarter, or by 0.04 × 10²¹ V/m² where it is small.", "At Li the asymmetry comes out as 0.01, with Vzz at 73° to its shortest bond (to S), and 7Li's coupling and highest NQR line as 0.03 and 0.015 MHz. Only Vzz is given as a value, and it shows only that the gradient is near zero, since in a metal so small a one may be mostly the k-mesh's noise.", "Where the asymmetry is near 1, Vzz's sign and axis say little.", "The remaining notes are on the crystal's structure and ground state.", "The ground state's moments on uranium are the spins alone, without the orbital moments that spin–orbit coupling brings. The real moments on uranium, and their order, may be quite different, and in many such metals they vanish."]}, "run_times": {"this_property": ["r²SCAN single point with electric field gradients, 2 runs (22 atoms, spin-polarised): 1.7 min (224 k-points) and 2.6 min (432 k-points) on 16 vCPUs (Intel Xeon)."]}}